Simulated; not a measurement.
{"formula": "C8H8CoN4O2S2", "space_group": "P2_1/c", "property": "magnetic ground state among collinear orders", "method": {"name": "r²SCAN+rVV10", "program": "dft", "known_error": "On insulators without a U in our tests, it told rightly whether a magnet has a net moment or is an antiferromagnet in 124 of 135, missed measured ordered moments by 0.4 μB on average, and gave an order to 9 of 22 that really have none. Its competing phases and elements may have used one too. Put on one zero, their energies agreed within 0.13 meV per atom in nine of ten, but about one magnetic run in fifty ended in another state."}, "notes": ["The moments are spins alone, and a site's is that within a sphere whose radius is about 0.4 of its atom's shortest bond.", "Without a U, the gap in r²SCAN+rVV10 of a compound with moments on an open d shell can be several times too narrow."], "caution": "Some of these results are doubtful; see the notes after them.", "structure": {"cell": {"a": 5.693, "b": 14.158, "c": 6.802, "beta": 96.58}, "sites": [["Co", "2a", 0, 0, 0], ["C", "4e", 0.2151, 0.1662, 0.4506], ["C", "4e", 0.366, 0.0813, 0.4741], ["C", "4e", 0.4094, 0.5821, 0.9277], ["C", "4e", 0.4809, 0.1091, 0.0147], ["O", "4e", 0.0665, 0.5066, 0.804], ["N", "4e", 0.2781, 0.5026, 0.8996], ["N", "4e", 0.2875, 0.0792, 0.9905], ["H", "4e", 0.05, 0.1527, 0.5128], ["H", "4e", 0.1694, 0.1834, 0.2946], ["H", "4e", 0.3068, 0.2257, 0.5257], ["H", "4e", 0.3288, 0.646, 0.865], ["S", "4e", 0.2509, 0.6507, 0.4529]], "relaxed_in": "r²SCAN+rVV10", "starting_structure": "a measured one from the Crystallography Open Database"}, "values": {"magnetic_order": "antiferromagnetic", "kind_of_order_is_decided_in_this_method": true, "net_moment_μB_per_formula_unit": 0.0, "site_moments_μB": {"Co": [2.44, -2.44]}, "list_of_orders": [{"order": "the ground state's order (spins opposed in none of the Co–Co pairs at 5.69 Å, all at 6.80 Å and half at 7.85 Å)", "energy_meV_per_magnetic_atom": -11.2}, {"order": "spins opposed in all of the Co–Co pairs at 5.69 Å, none at 6.80 Å and half at 7.85 Å", "energy_meV_per_magnetic_atom": -6.9}, {"order": "spins opposed in all of the Co–Co pairs at 5.69 Å, none at 6.80 Å and all at 7.85 Å", "energy_meV_per_magnetic_atom": -6.9}, {"order": "spins opposed in all of the Co–Co pairs at 5.69 Å, none at 6.80 Å and none at 7.85 Å", "energy_meV_per_magnetic_atom": -6.8}, {"order": "parallel spins", "energy_meV_per_magnetic_atom": 0}]}, "ground_state": {"method": "r²SCAN+rVV10", "program": "dft", "energy_above_hull_meV_per_atom": 371}, "notes_on_the_results": {"notes": ["By their coarse meshes of k-points, the list's energies can be several meV off.", "Spins are parallel out to 5.69 Å, and opposed in all of the Co–Co pairs at 6.80 Å and in half at 7.85 Å. The spins form (001) layers 3.4 Å apart, two up and two down.", "This is the lowest state found from nine collinear starts. The list's distances and energies, per Co, are from rougher runs with fewer k-points, on the structure relaxed from parallel spins. With the two compared states relaxed and with the full k-points, this state lies 11.1 meV per Co below parallel spins. The list leaves out further states, from −0.1 up."]}}